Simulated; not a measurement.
{"formula": "RbLiF3", "space_group": "P2_1/c", "property": "electric field gradients and quadrupole couplings", "method": {"name": "r²SCAN", "program": "dft", "known_error": "In our tests on 74 crystals, 83 quadrupole couplings of various elements lay typically 10% from the measured ones, and within 25% four times in five, though small ones can be far off."}, "notes": ["The gradients are for atoms at rest. Vzz is the tensor's principal value of largest size. A coupling is the size of eQVzz/h, for the isotope's tabulated quadrupole moment Q (Stone, IAEA, INDC(NDS)-0833, 2021). A site's number counts its element's sites in the structure's order.", "The remaining notes are on the crystal's structure and ground state.", "The gap of a halide in r²SCAN is typically 25 to 35% too narrow, by our tests."], "structure": {"cell": {"a": 7.386, "b": 5.969, "c": 7.811, "beta": 119.2}, "sites": [["Rb", "4e", 0.221, 0.2443, 0.1041], ["Li", "4e", 0.1704, 0.7415, 0.8316], ["F", "4e", 0.0102, 0.0003, 0.7523], ["F", "4e", 0.2598, 0.7337, 0.622], ["F", "4e", 0.4364, 0.5843, 0.0379]], "relaxed_in": "r²SCAN", "starting_structure": "a calculated one from the Alexandria database"}, "values": {"sites": {"Rb": {"Vzz_1e21_V_per_m2": -3.8, "asymmetry": 0.51, "isotope": "87Rb", "quadrupole_coupling_size_MHz": 12.3, "highest_NQR_line_MHz": 6.39}, "Li": {"Vzz_1e21_V_per_m2": -0.097, "asymmetry": 0.7, "Vzz_axis": "at 47° to its shortest bond (to F)", "isotope": "7Li", "quadrupole_coupling_size_MHz": 0.094, "highest_NQR_line_MHz": 0.051}, "F1": {"Vzz_1e21_V_per_m2": 1.66, "asymmetry": 0.58}, "F2": {"Vzz_1e21_V_per_m2": 13.4, "asymmetry": 0.16}, "F3": {"Vzz_1e21_V_per_m2": 43.0, "asymmetry": 0.02}}}, "ground_state": {"method": "r²SCAN", "program": "dft", "energy_above_hull_meV_per_atom": 68, "magnetic_order": "none"}, "run_times": {"this_property": ["r²SCAN single point with electric field gradients (20 atoms, 150 k-points): 15 s on 16 vCPUs (Intel Xeon)."]}}